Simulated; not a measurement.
{"formula": "Re2P", "space_group": "Pnma", "property": "the elastic constants, and the bulk, shear and Young's moduli", "method": {"name": "small strains, starting from the crystal as relaxed in r²SCAN", "program": "VASP 6.6.1", "run_in": "r²SCAN", "as_run": ["VASP strained the relaxed crystal, in r²SCAN."], "in_general": "The cell is strained slightly along each independent direction, its atoms are relaxed, and the elastic constants are read from the stresses, in the ground state's own method and magnetic order. The moduli are Hill's means for a dense polycrystal at 0 K. They say how a perfect crystal gives at first, and nothing of when it yields or breaks. Our DFT code, VASP or ABINIT gives the forces and stresses, and our own scripts fit the constants to them. Outside our DFT code they also relax the atoms, and they correct VASP's stress for its cutoff."}, "notes": ["VASP strained the relaxed crystal, in r²SCAN."], "structure": {"cell": {"a": 5.524, "b": 2.945, "c": 10.052}, "sites": [["Re", "4c", 0.1466, 0.25, 0.2132], ["Re", "4c", 0.1749, 0.25, 0.9353], ["P", "4c", 0.0987, 0.25, 0.602]], "relaxed_in": "r²SCAN", "starting_structure": "a measured one from the Crystallography Open Database"}, "values": {"bulk_modulus_in_GPa": 318, "shear_modulus_in_GPa": 197, "Young's_modulus_in_GPa": 490}, "notes_on_the_results": {"notes": ["Elastic constants in GPa (atoms relaxed under strains of about 2%, x along a and y in the plane of a and b): C₁₁ = 677, C₁₂ = 214, C₁₃ = 204, C₂₂ = 528, C₂₃ = 161, C₃₃ = 528, C₄₄ = 221, C₅₅ = 195, C₆₆ = 190.", "A polycrystal, by Hill's mean: bulk modulus 318 GPa, shear modulus 197 GPa, Young's modulus 490 GPa, Poisson's ratio 0.24."]}, "run_times": {"this_calculation": ["The learned potential PET-OMat, finite-difference Hessian to precondition DFT's relaxation, 6 runs (12 atoms): 11 to 14 s each on 4 vCPUs (AMD EPYC), summing to 72 s.", "VASP, r²SCAN relaxation in a fixed cell for the elastic constants, 6 runs (12 atoms, 1,320 k-points): from 26 min to 54 min (both of those: 4 steps) on 32 vCPUs, summing to 3.7 h.", "Together these used 119 vCPU-hours."]}}